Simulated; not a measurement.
{"formula": "K3B6O10Br", "space_group": "R3m", "property": "relaxed structure and ground state", "method": {"name": "vdW-DF3-opt2", "program": "VASP 6.6.1", "in_general": "The crystal is relaxed with density functional theory in VASP, a plane-wave PAW code, using vdW-DF3-opt2, a nonlocal van der Waals functional, with spin. DFT starts from a learned potential's guess (PET-MAD or PET-OMat) where that lies near the starting structure, and from the starting structure too where the guess goes far. A few collinear magnetic orders are tried wherever a moment survives, and the relaxation keeps the starting symmetry unless such an order lowers it. All this is at 0 K, for perfectly ordered crystals, without zero-point energy, spin–orbit coupling or a Hubbard U. VASP gives the energies, forces and stresses, and our own optimiser moves the atoms and the cell, with the stress corrected for the finite cutoff."}, "structure": {"cell": {"a": 10.123, "c": 8.793}, "sites": [["K", "9b", 0.1528, 0.8472, 0], ["B", "9b", 0.1507, 0.8493, 0.5548], ["B", "9b", 0.2462, 0.7538, 0.3361], ["O", "3a", 0, 0, 0.6597], ["O", "9b", 0.2237, 0.7763, 0.4954], ["O", "18c", 0.0992, 0.4316, 0.2574], ["Br", "3a", 0, 0, 0.2217]], "relaxed_in": "vdW-DF3-opt2", "starting_structure": "a measured one from the Crystallography Open Database", "before_relaxation": {"space_group": "R3m", "cell": {"a": 10.125, "c": 8.869}, "sites": [["K", "9b", 0.1531, 0.8469, 0], ["B", "9b", 0.1499, 0.8501, 0.5553], ["B", "9b", 0.2463, 0.7537, 0.3378], ["O", "3a", 0, 0, 0.6652], ["O", "9b", 0.2218, 0.7782, 0.4939], ["O", "18c", 0.1006, 0.4331, 0.2584], ["Br", "3a", 0, 0, 0.2214]]}}, "values": {"volume_Å3_per_atom": 13.01, "density_g_per_cm3": 2.69, "formation_energy_eV_per_atom": -2.494, "band_gap_eV": 5.08, "least_direct_gap_eV": 5.08, "magnetic_order": "none"}, "measured": ["Measured at an unlisted temperature: a = 10.125 Å and c = 8.869 Å (Xia et al., Journal of Applied Crystallography, 2016; COD 2300613). The relaxed volume is 0.9% smaller. In the measured cell, the relaxed fractional coordinates put every atom within 0.05 Å of its measured place."], "notes_on_the_results": {"notes": ["Relaxed K₃B₆O₁₀Br: space group R3m, 20 atoms in the primitive cell, 13.01 Å³ per atom, 2.69 g/cm³", "Neighbours: K has 6 O (4 at 2.78 and 2 at 2.83 Å) and 2 Br at 3.31 Å. B1 has 3 O (2 at 1.37 and 1 at 1.38 Å). B2 has 4 O (1 at 1.46, 2 at 1.47 and 1 at 1.53 Å). O1 has 3 B at 1.53 Å. O2 and O3 have 2 B at 1.37 to 1.47 Å (124 to 128° apart) and 2 K at 2.78 to 2.83 Å. Br has 6 K at 3.31 Å. The shortest K–B distance is 3.13 Å.", "Formation energy: −2.494 eV per atom, from bcc K (space group Im-3m), α-rhombohedral B (space group R-3m), O₂ molecules and solid Br₂ (space group Cmce).", "Magnetism: no moments survive from a start with parallel spins.", "Band gap (vdW-DF3-opt2): 5.08 eV, direct, at Γ."]}, "run_times": {"this_calculation": ["VASP, vdW-DF3-opt2 single point, 2 runs (20 atoms): 34 s (3×3×3 k-mesh, spin-polarised, light settings) and 49 s (100 k-points) on 32 vCPUs (AMD EPYC).", "The learned potential PET-OMat, finite-difference Hessian to precondition DFT's relaxation (20 atoms): 17 s on 4 vCPUs (AMD EPYC).", "VASP, vdW-DF3-opt2 relaxation (20 atoms, 3×3×3 k-mesh, 5 steps): 2.1 min on 32 vCPUs (AMD EPYC).", "VASP, vdW-DF3-opt2 single point with band energies (20 atoms, 54 k-points, bands at 47 k-points): 84 s on 32 vCPUs (AMD EPYC).", "Together these used 2.6 vCPU-hours."]}}